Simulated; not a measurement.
{"formula": "LaPO4", "space_group": "Pnma", "property": "electric field gradients and quadrupole couplings", "method": {"name": "r²SCAN", "program": "dft", "known_error": "In our tests on 74 crystals, 83 quadrupole couplings of various elements lay typically 10% from the measured ones, and within 25% four times in five, though small ones can be far off."}, "notes": ["The gradients are for atoms at rest. Vzz is the tensor's principal value of largest size. A coupling is the size of eQVzz/h, for the isotope's tabulated quadrupole moment Q (Stone, IAEA, INDC(NDS)-0833, 2021). A site's number counts its element's sites in the structure's order.", "The remaining notes are on the crystal's structure and ground state.", "The gap in r²SCAN is typically 20 to 30% too narrow, by our tests."], "structure": {"cell": {"a": 7.446, "b": 5.223, "c": 9.179}, "sites": [["La", "4c", 0.0179, 0.25, 0.1965], ["P", "4c", 0.2527, 0.25, 0.5797], ["O", "4c", 0.202, 0.25, 0.4175], ["O", "4c", 0.4628, 0.25, 0.5841], ["O", "8d", 0.1899, 0.0071, 0.6568]], "relaxed_in": "r²SCAN", "starting_structure": "a calculated one from the Alexandria database"}, "values": {"sites": {"La": {"Vzz_1e21_V_per_m2": 12.7, "asymmetry": 0.72, "Vzz_axis": "along b", "isotope": "139La", "quadrupole_coupling_size_MHz": 63.3, "highest_NQR_line_MHz": 12.8}, "P": {"Vzz_1e21_V_per_m2": 1.51, "asymmetry": 0.09}, "O1": {"Vzz_1e21_V_per_m2": 8.17, "asymmetry": 0.23, "isotope": "17O", "quadrupole_coupling_size_MHz": 5.06, "highest_NQR_line_MHz": 1.5}, "O2": {"Vzz_1e21_V_per_m2": 6.63, "asymmetry": 0.23, "isotope": "17O", "quadrupole_coupling_size_MHz": 4.1, "highest_NQR_line_MHz": 1.22}, "O3": {"Vzz_1e21_V_per_m2": 8.02, "asymmetry": 0.38, "isotope": "17O", "quadrupole_coupling_size_MHz": 4.97, "highest_NQR_line_MHz": 1.45}}}, "ground_state": {"method": "r²SCAN", "program": "dft", "energy_above_hull_meV_per_atom": 57, "magnetic_order": "none"}, "notes_on_the_results": {"notes": ["The remaining notes are on the crystal's structure and ground state.", "The crystal lies 57 meV per atom above another structure of this formula, a measured one (COD 9001647) in space group P2_1/c."]}, "run_times": {"this_property": ["r²SCAN single point with electric field gradients (24 atoms, 120 k-points): 17 s on 16 vCPUs (Intel Xeon)."]}}